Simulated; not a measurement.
{"formula": "Y2Cu3Al", "space_group": "P6_3/mmc", "property": "relaxed structure and formation energy", "method": {"name": "r²SCAN", "program": "dft", "known_error": "On alloys and other crystals with few anions or none in our tests, it missed measured formation enthalpies by 0.05 eV per atom and volumes by 1.5% on average. Its competing phases and elements may have used any of our builds. Put on one zero, their energies agreed within 0.13 meV per atom in nine of ten, but about one magnetic run in fifty ended in another state."}, "notes": ["A learned potential took the relaxation's first steps, and DFT finished it. No distortion of lower symmetry was looked for, except any that an order of spins or orbitals brings, so the crystal may be unstable against one.", "The hull is built from a list of measured and predicted phases of these elements, in the same method. Most of those were relaxed by a learned potential and then loosely by DFT, which in a few left the potential's cell as it was.", "In our tests the cohesive energies of 22 transition metals missed by 0.4 eV per atom on average, and a compound carries its elements' errors in proportion.", "The states at the Fermi level are averaged over about 0.1 eV.", "The formation energy is relative to hcp Y (ferromagnetic in r²SCAN, unlike the real metal; the moments lower that metal by about 40 meV per Y atom), fcc Cu and fcc Al.", "Our list of phases has no other structure of this formula, so none was compared."], "values": {"formation_energy_eV_per_atom": -0.324, "energy_above_hull_meV_per_atom": 40, "cohesive_energy_eV_per_atom": 4.24, "band_gap_eV": 0.0, "states_at_fermi_level_per_eV_per_atom": 0.48, "unenhanced_sommerfeld_coefficient_mJ_per_K2_per_mol_of_atoms": 1.13, "density_g_per_cm3": 6.25, "volume_Å3_per_atom": 17.52, "magnetic_order": "none", "dimensions_of_bonding": 3, "is_polar": false, "nearest_neighbours_Å": {"Cu–Al": 2.6, "Y–Cu": 2.96}, "neighbours": {"Y": "9 Cu (3 at 2.96 and 6 at 3.16 Å), 3 Al at 3.15 Å and 4 Y (3 at 3.23 and 1 at 3.31 Å)", "Cu": "2 Al at 2.60 Å, 4 Cu (2 at 2.68 and 2 at 2.72 Å) and 6 Y (2 at 2.96 and 4 at 3.16 Å) [icosahedron]", "Al": "6 Cu at 2.60 Å and 6 Y at 3.15 Å [icosahedron]"}, "lowest_mixture_of_other_formulas": [{"formula": "YCu2", "space_group": "Imma", "share_of_atoms": 0.5, "formation_energy_eV_per_atom": -0.244, "structure_is_from": "the Materials Project"}, {"formula": "YCuAl", "space_group": "P-62m", "share_of_atoms": 0.5, "formation_energy_eV_per_atom": -0.483, "structure_is_from": "the Materials Project"}], "energy_above_that_mixture_meV_per_atom": 40}, "structure": {"cell": {"a": 5.397, "c": 8.334}, "sites": [["Y", "4f", "1/3", "2/3", 0.0516], ["Cu", "6h", 0.8344, 0.6688, 0.25], ["Al", "2a", 0, 0, 0]], "relaxed_in": "r²SCAN", "before_relaxation": {"source": "a calculated one from the Alexandria database", "space_group": "P6_3/mmc", "cell": {"a": 5.431, "c": 8.409}, "sites": [["Y", "4f", "1/3", "2/3", 0.0519], ["Cu", "6h", 0.8338, 0.6676, 0.25], ["Al", "2a", 0, 0, 0]]}}, "notes_on_the_results": {"notes": ["The relaxed crystal is itself among the listed phases, one from Alexandria.", "No lower state came from starting with parallel or opposed spins."]}, "run_times": {"relaxation_and_ground_state": ["The learned potential PET-MAD, first guess at the structure, which DFT may not use (12 atoms): 12 s on 4 vCPUs (AMD EPYC).", "r²SCAN single point, 10 runs (12 atoms): from 15 s (245 k-points, light settings) to 35 s (245 k-points, spin-polarised, light settings) on 4 vCPUs (Intel Xeon), summing to 3.9 min.", "r²SCAN single point, 2 runs (24 atoms, 120 k-points, spin-polarised, light settings): 22 to 40 s each on 16 vCPUs.", "r²SCAN relaxation, 2 runs (12 atoms): 8 s (245 k-points, 5 steps) and 8 s (486 k-points, 4 steps) on 16 vCPUs (AMD EPYC).", "r²SCAN single point with band energies (12 atoms, 320 k-points, bands at 95 k-points): 8 s on 16 vCPUs (AMD EPYC).", "Together these used 39 vCPU-minutes."]}}